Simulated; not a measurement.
{"formula": "Na4Tb3ScS8", "space_group": "R-3m", "property": "effective masses", "method": {"name": "r²SCAN without spin–orbit coupling or phonons, as the bare bands' conductivity masses, averaged over each edge's carriers at 300 K", "program": "Our DFT code and BoltzTraP2 26.3.1", "known_error": "We have no test with 4f electrons in the core, and in our tests against HSE06 with spin–orbit coupling, r²SCAN's mean masses were 8% off for the electrons of 12 semiconductors and 13% off for the holes of nine, which were mostly too light."}, "notes": ["A carrier's mass is the harmonic mean over directions.", "The distance to the next band is the least at one k-point, among the states within 0.1 eV of the edge.", "Real 4f levels, which are left out, can lie within the gap, and then take the place of a band edge.", "Spin–orbit coupling splits a degenerate valence top, and can make the holes' density-of-states mass lighter.", "The calculated cell is nearly 4 copies of a smaller one. That folds the bands, so the next band can be the same one, brought from another wavevector.", "The remaining notes are on the crystal's structure and ground state.", "Tb is calculated as trivalent, with its 4f electrons held in the core, so their moment and levels are left out. Its PAW file is pslibrary's, regenerated with an added f projector that was set by agreement with VASP.", "The gap in r²SCAN is usually too narrow, but the 4f levels that are left out, above all Pr's and Tb's, can really lie inside a wide gap, and make the real one narrower still."], "structure": {"cell": {"a": 7.872, "c": 19.826}, "sites": [["Na", "3a", 0, 0, 0], ["Na", "9e", 0.5, 0, 0], ["Tb", "9d", 0.5, 0, 0.5], ["Sc", "3b", 0, 0, 0.5], ["S", "6c", 0, 0, 0.2438], ["S", "18h", 0.1607, 0.8393, 0.5748]], "relaxed_in": "r²SCAN", "starting_structure": "a calculated one from the Alexandria database"}, "values": {"electron_mass_mₑ": 0.76, "electron_masses_by_direction_mₑ": {"in the ab plane": 0.65, "along c": 1.2}, "electron_density_of_states_mass_mₑ": 0.76, "effective_density_of_conduction_states_at_300_K_per_cm3": 1.7e+19, "distance_to_the_next_conduction_band_eV": 0.06, "hole_mass_mₑ": 0.93, "hole_masses_by_direction_mₑ": {"in the ab plane": 0.68, "along c": 3.6}, "hole_density_of_states_mass_mₑ": 1.9, "effective_density_of_valence_states_at_300_K_per_cm3": 6.4e+19, "distance_to_the_next_valence_band_eV": 0.0}, "ground_state": {"method": "r²SCAN", "program": "our DFT code", "energy_above_hull_meV_per_atom": 11, "magnetic_order_without_4f_moments": "none"}, "notes_on_the_results": {"notes": ["Two bands meet at the valence top, to within 5 meV."]}, "run_times": {"this_property": ["Our DFT code, r²SCAN single point with band energies (16 atoms, 3×3×3 k-mesh, bands at 28 k-points): 20 s on 4 vCPUs (Intel Xeon).", "Our DFT code, r²SCAN single point with band energies, 5 runs (16 atoms, 3×3×3 k-mesh): from 10 s (bands at 42 k-points) to 52 s (bands at 320 k-points) on 16 vCPUs (Intel Xeon), summing to 1.9 min.", "BoltzTraP2, band interpolation and Boltzmann transport (16 atoms, 6 bands, 400 irreducible k-points): 13 s on 4 vCPUs (AMD EPYC).", "Together these used 32 vCPU-minutes."]}}